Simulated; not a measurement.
{"formula": "BaMg3TiN4", "space_group": "Cm", "property": "point defect", "of": {"defect": "La on Ba's site"}, "method": {"name": "HSE06 supercell at one k-point, with the atoms held where r²SCAN left them after a search in PBEsol, and corrected for its size", "program": "VASP 6.6.1, with our DFT code for the band gap and the permittivities, and pydefect 0.10.1 for the correction"}, "notes": ["Charges from +1 to −3 were calculated, in a supercell of 72 atoms whose images lie 11.0 Å apart. There, at one mean-value k-point, away from Γ, VASP relaxed 18 defect structures with PBEsol, and then, with r²SCAN, the best at each charge that the defect held. A relaxation stops, often at its first step in the second functional, once it is predicted to gain under 4 meV more in the first or 8 meV in the second, and that gain is counted. One that runs out of steps may have up to 50 meV left. The size correction (after Kumagai and Oba) uses a static permittivity of 14.8 to 17.2 by axis.", "VASP then ran HSE06 on five of the defect's structures and on the perfect cell, with the atoms held. Those are the states that were stable in r²SCAN or might become so, with any other spin that lay lowest in PBEsol but that neither of the two could hold, and the hybrid hasn't tested any other charge. The valence-band top is the perfect cell's highest level, moved by r²SCAN's step from its k-point to the true top, and the gap of 3.3 eV is HSE06's by our DFT code.", "Where La has a partly filled d or f shell, its levels are less sure, since its structures and spins come from semilocal functionals, and a hybrid too can misplace such a shell.", "Each charge's spin was chosen at a k-point that splits degenerate levels, and in PBEsol unless another came close there, so a higher one may be the true one. Only the nearest neighbours are listed, so longer bonds may be left out.", "The remaining notes are on the crystal's structure and ground state.", "The gap in r²SCAN is typically 20 to 30% too narrow, by our tests."], "caution": "Some of these results are doubtful; see the notes after them.", "structure": {"cell": {"a": 11.807, "b": 3.516, "c": 8.434, "beta": 134.28}, "sites": [["Ba", "2a", 0, 0, 0], ["Mg", "2a", 0.1848, 0, 0.5553], ["Mg", "2a", 0.3748, 0, 0.1948], ["Mg", "2a", 0.651, 0, 0.8303], ["Ti", "2a", 0.8204, 0, 0.4572], ["N", "2a", 0.2541, 0, 0.8546], ["N", "2a", 0.4044, 0, 0.6183], ["N", "2a", 0.62, 0, 0.3696], ["N", "2a", 0.7781, 0, 0.1967]], "relaxed_in": "r²SCAN", "starting_structure": "a calculated one, made by putting other elements into a structure from the Materials Project or the Crystallography Open Database and relaxing it with the learned potential PET-OMat"}, "values": {"host_band_gap_eV": 3.33, "stable_charges": null, "transition_levels": [{"charges": "+1/0", "above_valence_band_eV": null, "below_conduction_band_eV": null}, {"charges": "0/-1", "above_valence_band_eV": null, "below_conduction_band_eV": null}]}, "ground_state": {"method": "r²SCAN", "program": "our DFT code", "energy_above_hull_meV_per_atom": 0, "magnetic_order": "none"}, "notes_on_the_results": {"notes": ["The study in r²SCAN has these doubts. At a charge of 0 the electron settles on La, whose empty 4f levels r²SCAN puts too low, so that charge's energy and levels aren't settled. At a charge of −1 the electron settles on La, whose empty 4f levels r²SCAN puts too low, so that charge's energy and levels aren't settled. Whether a charge more negative than 0 is stable isn't known, since that turns on an energy that this method can't give. The hybrid ran only on its structures, so a level beside a charge of 0 and −1 isn't settled here either.", "As the Fermi level rises through the gap, the defect's charge seems to go from +1 to 0, then −1. (+1/0) isn't settled, and came out 2.85 eV above the valence-band top and 0.48 eV below the conduction-band bottom. (0/−1) isn't settled, and came out 3.21 eV above the valence-band top and 0.12 eV below the conduction-band bottom.", "Counting from the valence-band top, the study from r²SCAN's energies, in the same gap, has (+1/0) at 2.68 eV; (0/−1) unsettled at 3.17 eV. That study's energy at a charge of 0 isn't plain r²SCAN's, whose self-interaction tends to spread a carrier. The trapped electron's energy is taken from its orbital, as calculated in the same structure without that carrier. Not all of that study's levels are settled.", "At a charge of +1, it has 8 N at 2.54 to 3.17 Å, 7 Mg at 3.12 to 3.61 Å and 3 Ti at 3.47 to 3.55 Å, where Ba had 8 N at 2.84 to 3.11 Å, 7 Mg at 3.29 to 3.45 Å and 3 Ti at 3.45 Å. At a charge of 0, with one unpaired electron and 69% of the atoms' spin on one La and two Ti, it has 8 N at 2.72 to 3.23 Å, 7 Mg at 3.24 to 3.56 Å and 3 Ti at 3.30 to 3.62 Å, where Ba had 8 N at 2.84 to 3.11 Å, 7 Mg at 3.29 to 3.45 Å and 3 Ti at 3.45 Å. At a charge of −1, with two unpaired electrons and 32% of the atoms' spin on one La, it has 8 N at 2.82 to 3.16 Å, 8 Mg at 3.30 to 3.47 Å and 3 Ti at 3.33 to 3.53 Å, where Ba had 8 N at 2.84 to 3.11 Å, 8 Mg at 3.29 to 3.53 Å and 3 Ti at 3.45 Å.", "With self-interaction taken out, the study in r²SCAN traps an electron 0.65 eV from the conduction-band bottom, at a charge of 0. Methods can differ by half an eV or more on such a carrier, even on one structure.", "In r²SCAN another spin lay about as low at a charge of −1. The hybrid may not have been run with that spin, so such a charge may be more stable than it seems here.", "HSE06 often makes so wide a gap too narrow, by a few tenths of an eV or, in the widest, by over 2 eV, so levels may lie further from one edge or both than is given, and one just inside the true gap may be missed."], "on_the_method": {"known_error": "Twenty donors' levels were 0.13 eV from measured ones on average, but the eight deeper than 0.1 eV were 0.3 off and the worst 1.2."}}, "run_times": {"this_property": ["Our DFT code, r²SCAN single point (9 atoms, 81 k-points): 16 s on 4 vCPUs (Intel Xeon).", "Our DFT code, HSE06 single point with band energies (9 atoms, 81 k-points, bands at 8 k-points): 83 s on 16 vCPUs (AMD EPYC).", "Our DFT code, r²SCAN single point with band energies (9 atoms, 192 k-points, bands at 4 k-points): 18 s on 4 vCPUs (Intel Xeon).", "Our DFT code, r²SCAN DFPT Γ-point phonons, permittivity and Born charges with their ground state (9 atoms, 144 k-points, further k-points of its own for the field's response): 22 s on 16 vCPUs (AMD EPYC).", "pydefect, finite-size charge corrections, 30 runs: 1 to 3 s each on 4 vCPUs, summing to 63 s.", "Its runs, timed or not, include those on the perfect crystal, and the semilocal search for the defect's structures."]}}